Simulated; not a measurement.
{"formula": "Co8O2(AsO6)(AsO4)2", "space_group": "C2/m", "property": "band gap", "method": {"name": "HSE06, without phonons or spin–orbit coupling", "program": "dft", "known_error": "In our tests on 44 magnetic insulators of 3d metals, HSE06 missed the measured gap, mostly an edge of absorption, by 0.7 eV on average, and was usually too wide."}, "notes": ["Whether the gap is direct is judged in the zone of the magnetic cell, which is twice as large as the crystal's primitive cell and folds its bands.", "HSE06 can hold up moments and open a false gap in a compound that is really a metal, as many with one d electron or a mixed valence are.", "The remaining notes are on the crystal's structure and ground state.", "r²SCAN+U can choose the wrong magnetic order, or give one to a crystal that really has none."], "caution": "Some of these results are doubtful; see the notes after them.", "structure": {"cell": {"a": 10.475, "b": 6.066, "c": 9.877, "beta": 111.35}, "sites": [["Co", "4e", 0.25, 0.25, 0], ["Co", "4i", 0.2518, 0, 0.2666], ["Co", "8j", 0.006, 0.2616, 0.2552], ["As", "2a", 0, 0, 0], ["As", "4i", 0.1887, 0, 0.5779], ["O", "4i", 0.1086, 0, 0.8887], ["O", "4i", 0.1251, 0, 0.3901], ["O", "4i", 0.3618, 0, 0.6287], ["O", "4i", 0.3681, 0, 0.1391], ["O", "8j", 0.1128, 0.2071, 0.1198], ["O", "8j", 0.1322, 0.2306, 0.6333]], "relaxed_in": "r²SCAN+U (U = 2.3 eV on Co)", "starting_structure": "a calculated one from the Materials Project"}, "values": {"band_gap_eV": 0.38, "gap_type": "direct", "least_direct_gap_eV": 0.38, "sizes_of_the_largest_moments_within_atomic_spheres_μB": {"Co": 2.65}}, "ground_state": {"method": "r²SCAN+U", "program": "dft", "energy_above_hull_meV_per_atom": 48, "band_gap_eV": 0.06, "magnetic_order": "antiferromagnetic", "kind_of_order_is_decided_in_this_method": false}, "notes_on_the_results": {"notes": ["HSE06's state is the lower of two that were found with the d or f orbitals filled differently, by 9 meV per atom.", "The remaining notes are on the crystal's structure and ground state.", "The magnetic order is undecided, since the lowest states are too close to rank with confidence."]}, "run_times": {"this_property": ["HSE06 single point with band energies, 3 runs (54 atoms, 15 k-points, bands at 7 k-points, spin-polarised): 1.8 to 2.0 min each on 32 vCPUs (AMD EPYC), summing to 5.7 min.", "PBEsol+U single point, 2 runs (54 atoms, 9 k-points, spin-polarised): 26 to 35 s each on 4 vCPUs (AMD EPYC).", "PBEsol+U search for the lowest filling of the orbitals (54 atoms, 9 k-points, spin-polarised, light settings): 2.8 min on 16 vCPUs (AMD EPYC).", "Together these used 3.8 vCPU-hours."]}}